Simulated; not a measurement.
{"material": "amorphous Sb₅₉Si₈Te₂₈Se₅", "nominal_atomic_percent": {"Sb": 59.0, "Se": 5.0, "Si": 8.0, "Te": 28.0}, "how_its_cells_were_made": "A learned potential (a NEP) cooled 6 melts of about 100 atoms (starting temperature 1200 K) at 0.7 to 2.1 K/ps, under 0.3 GPa, and another, PET-MAD, annealed them. VASP, in r²SCAN+rVV10 without spin, then relaxed each glass's atoms and volume at 0 K. The melts were cooled under a load, which was chosen to bring six trial glasses near their measured densities. So fast a quench leaves more disorder than a real glass has, and the composition may really crystallise or unmix.", "cell": "Number 6 of 6. One cell's values scatter about the glass's.", "atoms_in_the_cell": {"Sb": 60, "Se": 5, "Si": 8, "Te": 28}, "structure": {"method": "A learned potential's quench, last relaxed in r²SCAN+rVV10 by our DFT code.", "cubic_cell_side_angstrom": 14.925, "positions_angstrom": {"Sb": [[11.09, 5.7, 12.63], [2.24, 2.95, 9.56], [13.1, 7.62, 8.86], [3.8, 6.03, 9.76], [12.43, 2.67, 3.55], [4.36, 6.56, 13.57], [11.58, 14.2, 1.23], [8.43, 5.26, 6.61], [2.32, 4.46, 13.14], [0.84, 6.87, 1.0], [10.78, 4.29, 0.26], [5.66, 0.08, 11.83], [8.57, 13.6, 13.59], [12.19, 10.29, 11.65], [9.76, 7.69, 5.65], [2.41, 5.87, 5.67], [0.04, 4.87, 9.28], [9.61, 11.51, 0.31], [2.78, 12.48, 4.04], [8.19, 5.44, 1.1], [0.49, 9.36, 14.22], [11.7, 6.87, 1.64], [1.36, 1.68, 4.98], [8.03, 12.6, 2.76], [8.63, 9.06, 14.29], [1.48, 2.87, 0.57], [12.8, 1.17, 7.85], [7.17, 13.73, 9.09], [12.22, 14.4, 12.54], [6.12, 7.56, 8.83], [13.93, 8.39, 2.66], [11.67, 10.66, 3.64], [3.11, 14.48, 10.62], [3.09, 11.51, 10.69], [1.65, 7.08, 8.19], [7.61, 0.02, 1.13], [11.26, 13.9, 9.83], [5.21, 6.39, 2.89], [10.59, 13.35, 3.8], [1.56, 13.99, 6.3], [14.44, 1.31, 11.99], [4.95, 13.89, 0.69], [4.19, 1.27, 14.02], [6.66, 13.95, 4.96], [9.86, 1.5, 3.86], [6.14, 2.22, 3.92], [13.92, 3.09, 6.02], [2.91, 8.2, 2.49], [8.01, 5.55, 9.69], [11.25, 5.63, 4.27], [13.95, 0.49, 2.29], [12.68, 9.13, 6.36], [8.87, 13.55, 6.76], [14.77, 5.58, 12.15], [12.54, 11.47, 0.77], [9.49, 1.26, 10.04], [5.79, 2.56, 6.86], [2.96, 3.26, 6.76], [8.48, 3.98, 3.73], [3.29, 8.22, 11.5]], "Se": [[6.15, 3.17, 14.61], [2.88, 10.39, 14.09], [11.81, 11.37, 7.72], [4.09, 11.2, 8.23], [9.35, 12.05, 10.39]], "Si": [[7.51, 3.46, 12.84], [14.06, 11.61, 4.03], [0.74, 8.03, 11.99], [6.29, 11.25, 8.85], [9.95, 10.54, 8.69], [4.02, 8.68, 0.2], [9.29, 7.78, 1.58], [14.32, 9.29, 10.5]], "Te": [[0.42, 12.03, 1.9], [4.8, 14.9, 7.63], [8.14, 8.83, 3.6], [6.39, 3.32, 10.54], [11.94, 8.26, 13.71], [0.46, 4.38, 2.7], [6.68, 9.61, 10.78], [13.84, 13.89, 5.18], [9.33, 1.49, 7.03], [13.71, 2.33, 14.75], [6.2, 9.85, 0.77], [0.55, 11.33, 9.47], [13.87, 6.63, 4.9], [11.95, 2.74, 10.09], [9.68, 2.2, 13.19], [5.04, 6.94, 5.69], [3.7, 0.04, 3.06], [7.94, 10.36, 7.06], [13.91, 12.14, 13.04], [4.01, 3.85, 2.99], [11.11, 4.87, 7.23], [0.42, 10.18, 5.71], [0.43, 0.67, 9.07], [8.16, 6.0, 12.79], [5.27, 11.49, 5.06], [1.64, 14.55, 13.14], [10.41, 8.23, 9.7], [6.08, 12.4, 12.91]]}}, "density": {"method": "The volume that VASP's r²SCAN+rVV10 gave after the learned potential's quench.", "known_error": "It was about 4% under the measured density in 32 chalcogenide glasses and films.", "g_per_cm3": 5.74}, "thermal_conductivity": {"method": "Calculated by the harmonic theory of Allen and Feldman, in r²SCAN+rVV10 without spin, by our plane-wave PAW DFT code. That relaxed the cell's atoms again at its volume, to 0.003 eV/Å, and found its force constants by perturbation theory, at 300 eV and Γ. They were interpolated to 4×4×4 wavevectors. The long-ranged forces of the Born charges are left out in this cell, where the filled and empty levels at that k-point, which may be a defect's, lie within 0.5 eV, and the levels there are smeared by 0.05 eV. A mode's diffusivity sums its couplings to the others by the heat flux, and we gave that sum's delta function a Gaussian's standard deviation of 0.3 meV, which is four spacings of the lower half of the modes. The modes have Bose–Einstein statistics, and the structure is frozen at every temperature. Anharmonicity, the long free paths of sound waves, any electrons' heat and a film's interfaces are left out.", "known_error": "It usually reads low, and it failed its check on changes. For about 35 chalcogenide glasses and films at room temperature, it gave a median of about 0.75 of the measured value, and 0.6 to 1.15 for eight in ten. Most bulk selenides read about 0.7, as did Ge₂Sb₂Te₅, the best-measured film, while one laboratory's films and two Te-rich glasses mostly read high. It followed the changes among bulk Ge–Ga–Se glasses, but among like tellurides it did worse than assuming none. Other temperatures are unchecked, and many such glasses soften or crystallise below 600 K.", "at_300_k_w_per_m_k": 0.156, "along_x_y_and_z_at_300_k_w_per_m_k": [0.157, 0.144, 0.168], "by_temperature_w_per_m_k": {"100 K": 0.147, "150 K": 0.153, "200 K": 0.155, "250 K": 0.156, "300 K": 0.156, "400 K": 0.157, "500 K": 0.157, "600 K": 0.157}}, "notes_on_the_results": {"remarks": ["3 of the 6 melts showed Bragg peaks at first, and ended amorphous only when cooled again, faster."]}, "run_times": ["r²SCAN+rVV10 relaxation, perturbation theory and Allen–Feldman sums in our DFT code (101 atoms): 3,254 s on 16 vCPUs (AMD EPYC)."]}